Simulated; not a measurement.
{"formula": "InAlP2", "space_group": "P-4m2", "property": "a dopant's or impurity's charge states, levels and formation energy", "of": {"defect": "Ge on P's site"}, "series": ["Guests on P's site in InAlP2 (P-4m2)", "Ge on P's site in different crystals"], "results": {"r²SCAN": {"method": {"name": "r²SCAN supercell at one k-point, searched from several starting structures in PBEsol, corrected for its size, and set against HSE06's band edges, with the energies of the states that are stable or nearly so from a larger supercell of 96 atoms", "program": "VASP 6.6.1 for the supercells and the alignment of the band edges, and our DFT code for the host's permittivities, gap in HSE06 and competing phases, with our own scripts for the search, the relaxations and the size correction", "known_error": "As it's run here, 23 levels of single acceptors were 0.20 eV from measured ones on average, or 48% of their mean depth, and mostly too deep. It gave no value for 1 more, which may be the harder ones. The tests of the method as it's run here weren't blind: the calculation, and our rules for which values count, were refined after results on those cases had been seen, though nothing was fitted to them. With earlier builds and no larger supercell, a blind test missed our pass mark on 15 acceptors, whose depths were 0.20 eV from measured ones on average (75% of the mean depth), and mostly too large. Formation energies were checked only for 8 interstitial 3d metals in Si, and were 0.43 eV (16%) from measured ones on average, and mostly too low.", "formation_energies": "They are VASP's, all lowered by 0.01 eV, which is our DFT code's difference from it on single points at a charge of −1, each with its own elements. That is because VASP's PAW files here are lighter."}, "values": {"host_band_gap_in_HSE06_eV": 2.27, "stable_charges": [1, 0, -1], "transition_levels": [{"charges": "+1/0", "above_valence_band_eV": 0.27, "below_conduction_band_eV": 2.0}, {"charges": "0/-1", "above_valence_band_eV": 0.73, "below_conduction_band_eV": 1.54}], "formation_energy_with_fermi_level_at_valence_band_top_eV": {"+2": 1.69, "+1": 1.09, "0": 1.35, "-1": 2.08}, "formation_energy_with_fermi_level_in_mid_gap_eV": 0.95, "growth_for_these_energies": {"favours_the_defect": "most", "chemical_potentials_from_elements_at_0_K_eV": {"Ge": 0.0, "P": -0.76}, "in_equilibrium_with": ["the phases into which the crystal would decompose, in its place", "elemental Ge", "elemental In", "solid InP from the Materials Project"]}, "unpaired_electrons": {"+1": 0, "0": 1, "-1": 0}, "capture_of_a_carrier": {"charge_before": 0, "captures": "electron", "zero_phonon_line_eV": 1.54, "relaxation_energy_eV": 0.25, "mean_phonon_energy_meV": 30, "huang_rhys_factor": 8.5, "classical_barrier_to_nonradiative_capture_eV": 1.66, "emission_peak_if_radiative_eV": 1.29, "emission_width_at_300_K_eV": 0.28}}, "bader_charges": {"method": "Bader's partition of r²SCAN's density in our DFT code, on VASP's structures and spins, in units of e. They are usually much smaller than formal charges.", "by_the_cell's_charge": {"+1": {"guest": -1.09, "atom_that_it_replaces": -1.59, "nearest_neighbours": [{"element": "In", "count": 2, "mean_charge": 0.83, "in_the_perfect_crystal": 0.97}, {"element": "Al", "count": 2, "mean_charge": 2.15, "in_the_perfect_crystal": 2.2}]}, "0": {"guest": -1.28, "atom_that_it_replaces": -1.59, "nearest_neighbours": [{"element": "In", "count": 2, "mean_charge": 0.81, "in_the_perfect_crystal": 0.97}, {"element": "Al", "count": 2, "mean_charge": 2.14, "in_the_perfect_crystal": 2.2}]}, "−1": {"guest": -1.45, "atom_that_it_replaces": -1.59, "nearest_neighbours": [{"element": "In", "count": 2, "mean_charge": 0.78, "in_the_perfect_crystal": 0.97}, {"element": "Al", "count": 2, "mean_charge": 2.13, "in_the_perfect_crystal": 2.2}]}}}, "second_code": {"method": "Our DFT code repeated the stable states in r²SCAN as single points on VASP's structures and spins, with its own PAW files and its own energies of the elements. It then searched each for a lower electronic state, with the spin free and the atoms held. The structures, the band edges, any change in a larger supercell and any hydrogen-like estimate are taken from the first calculation, so those aren't checked.", "levels_above_valence_band": {"(+1/0)": {"VASP_eV": 0.27, "dft_eV": 0.26, "difference_as_percent_of_the_gap": -0.1}, "(0/−1)": {"VASP_eV": 0.73, "dft_eV": 0.71, "difference_as_percent_of_the_gap": -0.6}}, "formation_energy_from_the_elements_in_mid_gap": {"VASP_eV": 1.71, "dft_eV": 1.71, "difference_as_percent": -0.4}, "search_by_charge": {"+1": "It found no state more than 0.05 eV lower.", "0": "It found no state more than 0.05 eV lower.", "−1": "It found no state more than 0.05 eV lower."}}, "g0w0": {"method": "Our DFT code ran G₀W₀ from r²SCAN, without spin–orbit coupling, on the host's own cell, with a k-mesh of 4×4×3, and on the defect's closed shells, with the supercell's 48 sites and one k-point. A closed shell's quasiparticle gives the level with the atoms held, and our own code corrects that for the cell's size, taking its charge as a point. VASP's energy of the relaxation that follows is added where an electron leaves, and subtracted where one arrives. A level that takes several electrons at once is the mean of its steps. These levels weren't converged in the cell's size or checked against measurements, and a d or f level can depend strongly on the functional from which G₀W₀ starts.", "host's_gap_eV": 2.49, "levels": {"(+1/0)": {"r²SCAN's_level_as_percent_of_HSE06's_gap": 12, "G₀W₀'s_level_above_its_valence_band_eV": 0.36, "as_percent_of_its_gap": 15, "steps": [{"from_charge": 1, "to_charge": 0, "G₀W₀'s_level_with_the_atoms_held_eV": 0.51, "r²SCAN's_relaxation_energy_eV": 0.24, "change_in_a_larger_supercell_eV": 0.09}]}, "(0/−1)": {"r²SCAN's_level_as_percent_of_HSE06's_gap": 32, "G₀W₀'s_level_above_its_valence_band_eV": 0.79, "as_percent_of_its_gap": 32, "steps": [{"from_charge": -1, "to_charge": 0, "G₀W₀'s_level_with_the_atoms_held_eV": 0.62, "r²SCAN's_relaxation_energy_eV": 0.24, "change_in_a_larger_supercell_eV": -0.08}]}}}}, "HSE06": {"method": {"name": "HSE06 supercell at one k-point, with the atoms relaxed from where r²SCAN left them after a search in PBEsol, and corrected for its size, with r²SCAN's changes of energy in a larger supercell of 96 atoms", "program": "Our DFT code, after the semilocal runs in VASP 6.6.1, with our own scripts for the search, the relaxations and the size correction", "known_error": "As it's run here, 22 levels of single acceptors were 0.12 eV from measured ones on average, or 29% of their mean depth. It gave no value for 2 more, which may be the harder ones. The tests of the method as it's run here weren't blind: the calculation, and our rules for which values count, were refined after results on those cases had been seen, though nothing was fitted to them."}, "values": {"host_band_gap_eV": 2.27, "stable_charges": [1, 0, -1], "transition_levels": [{"charges": "+1/0", "above_valence_band_eV": 0.25, "below_conduction_band_eV": 2.01}, {"charges": "0/-1", "above_valence_band_eV": 0.65, "below_conduction_band_eV": 1.61}], "capture_of_a_carrier": {"charge_before": 0, "captures": "electron", "zero_phonon_line_eV": 1.61, "relaxation_energy_eV": 0.3, "mean_phonon_energy_meV": 29, "huang_rhys_factor": 10.3, "classical_barrier_to_nonradiative_capture_eV": 1.43, "emission_peak_if_radiative_eV": 1.31, "emission_width_at_300_K_eV": 0.31}}}, "DD-RSH-CAM": {"method": {"name": "DD-RSH-CAM supercell at one k-point, with the atoms relaxed from where r²SCAN left them after a search in PBEsol, and corrected for its size, with r²SCAN's changes of energy in a larger supercell of 96 atoms", "program": "Our DFT code, after the semilocal runs in VASP 6.6.1, with our own scripts for the search, the relaxations and the size correction", "known_error": "As it's run here, 20 levels of single acceptors were 0.53 eV from measured ones on average, or 122% of their mean depth, and mostly too deep. We count that as a miss. It gave no value for 4 more, which may be the harder ones. The tests of the method as it's run here weren't blind: the calculation, and our rules for which values count, were refined after results on those cases had been seen, though nothing was fitted to them."}, "values": {"host_band_gap_eV": 2.38, "stable_charges": [1, 0, -1], "transition_levels": [{"charges": "+1/0", "above_valence_band_eV": 0.36, "below_conduction_band_eV": 2.01}, {"charges": "0/-1", "above_valence_band_eV": 0.77, "below_conduction_band_eV": 1.61}], "capture_of_a_carrier": {"charge_before": 0, "captures": "electron", "zero_phonon_line_eV": 1.61, "relaxation_energy_eV": 0.3, "mean_phonon_energy_meV": 29, "huang_rhys_factor": 10.4, "classical_barrier_to_nonradiative_capture_eV": 1.4, "emission_peak_if_radiative_eV": 1.3, "emission_width_at_300_K_eV": 0.31}}}}, "agreement": "The functionals r²SCAN, HSE06 and DD-RSH-CAM agree that this defect can turn positive (a donor level) or negative (an acceptor level), and that it is stable at a charge of +1, 0 and −1. A level counts here however deep it is, and needn't dope the crystal. Of the levels that can be compared, (+1/0) differs most: r²SCAN, HSE06 and DD-RSH-CAM put it 12%, 11% and 15% of the way up their gaps, and differ by 4% of the gap. These results aren't independent: the hybrids start from r²SCAN's structures and spins, or from each other's, and try no other charge, and r²SCAN takes HSE06's band edges.", "formation_energy_from_the_elements_in_mid_gap": {"about": "The guest comes from its element at 0 K, and any atom that it replaces returns to its own, so no compound limits their chemical potentials. The Fermi level is in the middle of HSE06's gap, and each method has its own lowest charge there. The elements have r²SCAN's structures and magnetic orders in each method, but for weak moments and moves worth under 0.05 eV, and any change that r²SCAN found in a larger supercell is added in each. Unless it's noted otherwise, the r²SCAN and rev-vdW-DF2 values are VASP's, shifted by our DFT code's difference from it on single points in r²SCAN. The HSE06 value comes from the same code and supercells as its levels, with no dispersion forces. The rev-vdW-DF2 value comes from single points in VASP on r²SCAN's structures and spins, at each charge within 0.5 eV of the lowest in r²SCAN. HSE06's and rev-vdW-DF2's formation energies haven't been checked against measurements.", "r²SCAN": {"program": "VASP, shifted towards our DFT code", "charge": -1, "energy_eV": 1.71}, "HSE06": {"program": "our DFT code", "charge": -1, "energy_eV": 1.71, "by_charge_with_fermi_level_at_valence_band_top_eV": {"+1": 1.94, "0": 2.19, "−1": 2.84}}, "rev-vdW-DF2": {"program": "VASP, shifted towards our DFT code", "charge": -1, "energy_eV": 1.5}, "agreement": {"on_the_sign": "they agree", "spread_eV": 0.21, "spread_as_percent_of_the_mean_size": 13}}, "explaining_quantities": {"about": "These are for the first supercell, and the charges that came out stable, except those whose energy is only an estimate. Each functional relaxes from the last one's structure, and stops once it's predicted to gain under 8 meV more (16 in r²SCAN, after its first step), so distances may be a few hundredths of an Å off its own minimum, or still the last one's. One k-point can split bonds that should be equal, by as much as 6% for a soft centre in a narrow gap, and so a splitting of that size doesn't show a real distortion. A guest's move off its site may be false too. Orbitals are Kohn–Sham ones at the supercell's one k-point, which misses the band edges, and count from that functional's own valence-band top with no correction for the cell's charge, so they aren't transition levels. The nearest atoms needn't all be bonded.", "host_band_edges_on_r²SCAN's_structure_with_the_mean_potentials_aligned": {"r²SCAN": {"valence_band_top_eV": 0.0, "conduction_band_bottom_eV": 1.92}, "HSE06": {"valence_band_top_eV": -0.27, "conduction_band_bottom_eV": 2.0}}, "host_static_permittivity_in_r²SCAN_principal_values": [10.9, 10.9, 11.0], "r²SCAN": {"moments_and_shares": "within VASP's atomic spheres", "nearest_atoms_of_the_replaced_atom_Å": {"Al": [2.39, 2.39], "In": [2.54, 2.54]}, "by_charge": {"+1": {"nearest_atoms_Å": {"Al": [2.46, 2.47], "In": [2.75, 2.79]}, "guest_off_its_site_Å": 0.23, "largest_move_of_a_host_atom_Å": 0.23, "the_cell's_moment_μB": 0, "highest_filled_orbital": {"eV": -0.31, "percent_on_the_guest": 17}, "lowest_empty_orbital": {"eV": 0.21, "percent_on_the_guest": 32}}, "0": {"no_atom_moved_in_this_functional": true, "nearest_atoms_Å": {"Al": [2.44, 2.45], "In": [2.62, 2.63]}, "guest_off_its_site_Å": 0.14, "largest_move_of_a_host_atom_Å": 0.13, "the_cell's_moment_μB": 1, "moment_on_the_guest_μB": 0.2, "highest_filled_orbital": {"eV": -0.07, "percent_on_the_guest": 26}, "lowest_empty_orbital": {"eV": 0.53, "percent_on_the_guest": 29}}, "-1": {"no_atom_moved_in_this_functional": true, "nearest_atoms_Å": {"Al": [2.42, 2.43], "In": [2.53, 2.53]}, "guest_off_its_site_Å": 0.04, "largest_move_of_a_host_atom_Å": 0.06, "the_cell's_moment_μB": 0, "highest_filled_orbital": {"eV": 0.29, "percent_on_the_guest": 27}, "lowest_empty_orbital": {"eV": 2.2, "percent_on_the_guest": 1}}}}, "HSE06": {"moments_and_shares": "Hirshfeld's and Voronoi's, in our DFT code", "nearest_atoms_of_the_replaced_atom_Å": {"Al": [2.39, 2.39], "In": [2.54, 2.54]}, "by_charge": {"+1": {"nearest_atoms_Å": {"Al": [2.47, 2.47], "In": [2.78, 2.82]}, "guest_off_its_site_Å": 0.25, "largest_move_of_a_host_atom_Å": 0.25, "the_cell's_moment_μB": 0, "highest_filled_orbital": {"eV": -0.34, "percent_on_the_guest": 14}, "lowest_empty_orbital": {"eV": 0.68, "percent_on_the_guest": 32}}, "0": {"nearest_atoms_Å": {"Al": [2.45, 2.45], "In": [2.65, 2.66]}, "guest_off_its_site_Å": 0.14, "largest_move_of_a_host_atom_Å": 0.13, "the_cell's_moment_μB": 1, "moment_on_the_guest_μB": 0.32, "highest_filled_orbital": {"eV": 0.0, "percent_on_the_guest": 26}, "lowest_empty_orbital": {"eV": 0.95, "percent_on_the_guest": 29}}, "-1": {"nearest_atoms_Å": {"Al": [2.42, 2.42], "In": [2.54, 2.55]}, "guest_off_its_site_Å": 0.04, "largest_move_of_a_host_atom_Å": 0.06, "the_cell's_moment_μB": 0, "highest_filled_orbital": {"eV": 0.31, "percent_on_the_guest": 26}, "lowest_empty_orbital": {"eV": 2.58, "percent_on_the_guest": 1}}}}, "DD-RSH-CAM": {"moments_and_shares": "Hirshfeld's and Voronoi's, in our DFT code", "nearest_atoms_of_the_replaced_atom_Å": {"Al": [2.39, 2.39], "In": [2.54, 2.54]}, "by_charge": {"+1": {"nearest_atoms_Å": {"Al": [2.47, 2.48], "In": [2.79, 2.83]}, "guest_off_its_site_Å": 0.26, "largest_move_of_a_host_atom_Å": 0.25, "the_cell's_moment_μB": 0, "highest_filled_orbital": {"eV": -0.33, "percent_on_the_guest": 15}, "lowest_empty_orbital": {"eV": 0.86, "percent_on_the_guest": 32}}, "0": {"nearest_atoms_Å": {"Al": [2.45, 2.45], "In": [2.66, 2.67]}, "guest_off_its_site_Å": 0.14, "largest_move_of_a_host_atom_Å": 0.14, "the_cell's_moment_μB": 1, "moment_on_the_guest_μB": 0.32, "highest_filled_orbital": {"eV": 0.03, "percent_on_the_guest": 26}, "lowest_empty_orbital": {"eV": 1.14, "percent_on_the_guest": 29}}, "-1": {"nearest_atoms_Å": {"Al": [2.43, 2.43], "In": [2.56, 2.56]}, "guest_off_its_site_Å": 0.04, "largest_move_of_a_host_atom_Å": 0.06, "the_cell's_moment_μB": 0, "highest_filled_orbital": {"eV": 0.35, "percent_on_the_guest": 26}, "lowest_empty_orbital": {"eV": 2.7, "percent_on_the_guest": 1}}}}}, "structure": {"host": {"relaxed_in": "r²SCAN", "relaxed_by": "our DFT code", "cell": {"a": 4.016, "c": 5.694}, "sites": [["In", "1a", 0, 0, 0], ["Al", "1c", 0.5, 0.5, 0.5], ["P", "2g", 0, 0.5, 0.2724]], "starting_structure": "a calculated one, made by putting other elements into a structure from the Materials Project or the Crystallography Open Database and relaxing it with the learned potential PET-OMat"}, "defect_in_r²SCAN": {"supercell_vectors_Å": [[-4.016, -8.033, -5.694], [4.016, -8.033, 5.694], [-8.033, 4.016, 5.694]], "the_16_nearest_atoms_from_the_guest_by_charge_Å": {"+1": [["Al", -2.17, 0.02, 1.16], ["Al", 2.17, 0.01, 1.18], ["In", -0.02, -1.91, -1.98], ["In", -0.01, 1.94, -2.0], ["P", -2.04, -2.01, 2.4], ["P", 2.04, -2.03, 2.41], ["P", 2.03, 2.04, 2.42], ["P", -2.06, 2.03, 2.42], ["P", -0.01, 3.86, -0.22], ["P", 0.01, -3.86, -0.22], ["P", 4.08, 0.02, -0.2], ["P", -4.08, 0.0, -0.25], ["In", 0.0, -1.99, 3.91], ["In", -0.01, 2.01, 3.93], ["P", 2.05, -2.0, -3.37], ["P", 2.06, 1.99, -3.38]], "0": [["Al", 2.12, 0.01, 1.22], ["Al", -2.13, 0.01, 1.21], ["In", -0.01, -1.92, -1.79], ["In", -0.01, 1.93, -1.79], ["P", -2.04, -2.01, 2.48], ["P", 2.05, -2.02, 2.49], ["P", 2.04, 2.03, 2.49], ["P", -2.05, 2.03, 2.49], ["P", -0.01, 3.93, -0.14], ["P", 0.01, -3.93, -0.14], ["P", 4.07, 0.02, -0.12], ["P", -4.08, 0.0, -0.15], ["P", 2.03, -2.01, -3.27], ["P", 2.03, 2.01, -3.28], ["P", -2.04, 2.01, -3.29], ["P", -2.05, -2.02, -3.28]], "-1": [["Al", 2.06, 0.0, 1.28], ["Al", -2.07, 0.0, 1.27], ["In", -0.01, -1.97, -1.59], ["In", 0.0, 1.96, -1.59], ["P", 2.04, 2.02, 2.56], ["P", -2.04, -2.02, 2.57], ["P", 2.05, -2.02, 2.57], ["P", -2.05, 2.02, 2.56], ["P", -0.01, 4.01, -0.05], ["P", 0.01, -4.01, -0.05], ["P", 4.06, 0.01, -0.02], ["P", -4.06, -0.01, -0.05], ["P", -2.0, 2.02, -3.17], ["P", 2.0, -2.03, -3.16], ["P", 2.0, 2.02, -3.18], ["P", -2.01, -2.03, -3.17]]}}}, "notes": {"on all the methods": ["Charges from +3 to −1 were calculated, in a supercell of 48 atoms whose images lie 10.6 Å apart. There, at one mean-value k-point, away from Γ, VASP relaxed 40 defect structures with PBEsol, and then, with r²SCAN, the best at each charge that the defect held. A relaxation stops, often at its first step in the second functional, once it is predicted to gain under 4 meV more in the first or 8 meV in the second (16 after its first step), and that gain is counted. One that runs out of steps may have up to 50 meV left. The size correction (after Kumagai and Oba) uses a static permittivity of 10.9 to 11.0 by axis. Of the structures in PBEsol, 12 began from random distortions, at charges of +1, 0 and −1. Where PBEsol left other forms near the best there, the lowest few were relaxed in r²SCAN too. Last, one in PBEsol began from the best structure of a nearby charge. That stage found no clearly lower state that is counted.", "Only the nearest neighbours are listed, so longer bonds may be left out.", "Every value leaves out spin–orbit coupling, which in r²SCAN narrows the host's gap by 0.05 eV (3%).", "The host was relaxed with its symmetry kept. On a coarser k-mesh that both codes took, VASP's gap with the supercell's PAW files differs from our DFT code's in HSE06 by +0.003 eV (+0.1%), and in DD-RSH-CAM by +0.011 eV (+0.5%).", "DD-RSH-CAM's share of exact exchange comes from the electronic permittivity in r²SCAN, and wasn't made self-consistent. Fitted to the screening in the random-phase approximation on r²SCAN's bands, its inverse range is 1.22 Å⁻¹.", "The search can still miss a lower structure. In 91 settled defects of a random sample, twelve further random starting structures at each charge that they held lowered the least energy at some Fermi level by over 0.1 eV in 11, in r²SCAN's first supercell. The median of those falls was 0.4 eV (17% of the gap), and the largest 1.9 eV. Counting unstable charges too, 27 of 424 states fell by over 0.1 eV. This record's values include no such further random structures.", "To scale any error here, 0.1 eV is 4.4% of this crystal's gap in HSE06. The tests and other runs of ours that the methods' notes cite mostly used earlier builds of the programs."], "on r²SCAN": ["Aligned by the mean electrostatic potential, HSE06's valence-band top lies 0.27 eV below r²SCAN's, and its conduction-band bottom 0.08 eV above r²SCAN's, whose gap is 1.92 eV with the supercell's settings. Unless it is said below, a deep level stays put while those edges move, so its depth changes by that edge's shift.", "With r²SCAN, VASP also relaxed the states that are stable or nearly so in a larger supercell, of 96 atoms whose images lie 13.9 Å apart, and corrected them likewise. That changed their energies by −0.05 eV at +1, +0.04 eV at 0, +0.13 eV at 0 with the hole trapped and −0.03 eV at −1. The results include those changes, while the structures and the relaxation that follows a capture are the first cell's. Any other charge takes the change of the nearest one that was repeated without a trapped carrier. Counting from the valence-band top, the first cell alone gave (+1/0) at 0.17 eV; (0/−1) at 0.81 eV.", "At a charge of −1, it has 2 Al at 2.42 Å and 2 In at 2.53 Å, where P had 2 Al at 2.39 Å and 2 In at 2.54 Å. At a charge of 0, with one unpaired electron and 33% of the atoms' spin on one Ge, it has 2 Al at 2.45 Å and 2 In at 2.63 Å, where P had 2 Al at 2.39 Å and 2 In at 2.54 Å. At a charge of +1, it has 2 Al at 2.46 Å and 2 In at 2.75 to 2.79 Å, where P had 2 Al at 2.39 Å and 2 In at 2.54 Å.", "These energies put the crystal 14 meV per atom above its competing phases of other formulas, which is within the functional's error, so it is taken as level with them, which narrows the chemical potentials' range or fixes them.", "At a charge of 0 the defect can capture an electron from the conduction-band bottom, which frees 1.54 eV. The atoms then move, by 2.2 amu^½ Å in mass-weighted distance, and give 0.25 eV to phonons, so the emission peaks at 1.29 eV. Of that relaxation, 0.05 eV is the correction for the cell's size, mostly for the ions' polarisation beyond it. The motion and its forces are only those within the cell. By the forces that set off that motion, the phonons' mean energy is 30 meV, and so the Huang–Rhys factor is 8.5. That makes the band 0.20 eV wide at half its height in the cold, and 0.28 eV at 300 K. The two states' parabolas cross 1.7 eV up, which is the classical barrier to capture without light. Any error in HSE06's gap passes into these energies. Stiff modes rule the phonons' mean energy, so the Huang–Rhys factor is a lower bound. In our tests of an earlier version of this method in GaN, emission peaks were 0.15 to 0.9 eV too low, or 4 to 26% of its gap.", "With the Fermi level at the valence-band top, the formation energy is 2.15 eV at a charge of +3. By these runs that charge is never stable, and in a larger cell the defect may not keep it.", "With the Fermi level less than 0.18 eV below the conduction-band bottom its energy is below zero, so it would form until it had pushed the Fermi level back.", "At a charge of +2, where it isn't stable, the last carriers may be the band's own, which only so small a cell holds near the defect. The level (+1/0) lies inside r²SCAN's own valence band, and would leave the gap if it moved with that edge to HSE06's.", "The chemical potentials rest on energies at 0 K in r²SCAN, by our DFT code, of the elements, the host and any competing phases, each relaxed within its symmetry and searched for lower magnetic states in small cells. Those phases were picked from lists of known and predicted crystals by earlier calculations and learned potentials' estimates, so one may have been missed. Unmeasured cells that seem to be only the host with a little of the guest weren't counted."], "on HSE06": ["Our DFT code then relaxed the perfect cell and six of the defect's structures in HSE06, on the same lattice. The perfect cell's atoms hardly moved. The valence-band top and the gap of 2.27 eV are HSE06's by our DFT code for the crystal's own cell, whose atoms were relaxed likewise, but on a k-mesh and with its symmetry kept. That hardly changed the gap.", "At each structure's end our DFT code searched for a lower electronic state, with the net spin free. The atoms were held in that search, so it can miss a state that is lower only once they have moved. For the states that count it found none more than 0.03 eV lower.", "With r²SCAN, VASP also relaxed the states that are stable or nearly so in a larger supercell, of 96 atoms whose images lie 13.9 Å apart, and corrected them likewise. That changed their energies by −0.05 eV at +1, +0.04 eV at 0 and −0.03 eV at −1. HSE06 wasn't run in that cell, and its energies at those charges are given the same changes. Any other charge takes the change of the nearest one that was repeated without a trapped carrier. Where its own hole is spread and not trapped, that state takes the change of the one without it.", "As the Fermi level rises through the gap, the defect's charge goes from +1 to 0, then −1. (+1/0) lies 0.25 eV above the valence-band top and 2.01 eV below the conduction-band bottom. (0/−1) lies 0.65 eV above the valence-band top and 1.61 eV below the conduction-band bottom.", "Counting from the valence-band top, the study from r²SCAN's energies, in the same gap, has (+1/0) at 0.27 eV; (0/−1) at 0.73 eV.", "At a charge of −1, it has 2 Al at 2.42 Å and 2 In at 2.54 Å, where P had 2 Al at 2.39 Å and 2 In at 2.54 Å. At a charge of 0, with one unpaired electron and 32% of the atoms' spin on one Ge, it has 2 Al at 2.45 Å and 2 In at 2.66 Å, where P had 2 Al at 2.39 Å and 2 In at 2.54 Å. At a charge of +1, it has 2 Al at 2.47 Å and 2 In at 2.78 to 2.82 Å, where P had 2 Al at 2.39 Å and 2 In at 2.54 Å, and lies 0.3 Å off the site.", "The defect's own relaxation in HSE06 gained 0.02 eV at +3, 0.09 eV at +2, 0.01 eV at +1, 0.01 eV at 0 and 0.01 eV at −1.", "At a charge of 0 the defect can capture an electron from the conduction-band bottom, which frees 1.61 eV. The atoms then move, by 2.4 amu^½ Å in mass-weighted distance, and give 0.30 eV to phonons, so the emission peaks at 1.31 eV. Of that relaxation, 0.06 eV is the correction for the cell's size, mostly for the ions' polarisation beyond it. The motion and its forces are only those within the cell. By the forces that set off that motion, the phonons' mean energy is 29 meV, and so the Huang–Rhys factor is 10. That makes the band 0.22 eV wide at half its height in the cold, and 0.31 eV at 300 K. The two states' parabolas cross 1.4 eV up, which is the classical barrier to capture without light. Any error in HSE06's gap passes into these energies. Stiff modes rule the phonons' mean energy, so the Huang–Rhys factor is a lower bound. This hybrid's light, as it's calculated here, wasn't checked against measurement."], "on DD-RSH-CAM": ["Our DFT code then relaxed the perfect cell and six of the defect's structures in DD-RSH-CAM, on the same lattice. The perfect cell's atoms moved by up to 0.01 Å, which gained 0.00 eV, and the defect's structures were given the same moves beforehand. The valence-band top and the gap of 2.38 eV are DD-RSH-CAM's by our DFT code for the crystal's own cell, whose atoms were relaxed likewise, but on a k-mesh and with its symmetry kept. That hardly changed the gap. DD-RSH-CAM's share of exact exchange falls from 100% at short range to 12% at long range, which is the inverse of the crystal's electronic permittivity, and is half way between at 0.4 Å.", "At each structure's end our DFT code searched for a lower electronic state, with the net spin free. The atoms were held in that search, so it can miss a state that is lower only once they have moved. For the states that count it found none more than 0.03 eV lower.", "With r²SCAN, VASP also relaxed the states that are stable or nearly so in a larger supercell, of 96 atoms whose images lie 13.9 Å apart, and corrected them likewise. That changed their energies by −0.05 eV at +1, +0.04 eV at 0 and −0.03 eV at −1. DD-RSH-CAM wasn't run in that cell, and its energies at those charges are given the same changes. Any other charge takes the change of the nearest one that was repeated without a trapped carrier. Where its own hole is spread and not trapped, that state takes the change of the one without it.", "As the Fermi level rises through the gap, the defect's charge goes from +1 to 0, then −1. (+1/0) lies 0.36 eV above the valence-band top and 2.01 eV below the conduction-band bottom. (0/−1) lies 0.77 eV above the valence-band top and 1.61 eV below the conduction-band bottom.", "Counting from the valence-band top, the study from r²SCAN's energies, in HSE06's gap of 2.3 eV, has (+1/0) at 0.27 eV; (0/−1) at 0.73 eV. That puts (+1/0) 2.00 eV and (0/−1) 1.54 eV below HSE06's conduction-band bottom.", "At a charge of −1, it has 2 Al at 2.43 Å and 2 In at 2.56 Å, where P had 2 Al at 2.39 Å and 2 In at 2.54 Å. At a charge of 0, with one unpaired electron and 32% of the atoms' spin on one Ge, it has 2 Al at 2.45 Å and 2 In at 2.67 Å, where P had 2 Al at 2.39 Å and 2 In at 2.54 Å. At a charge of +1, it has 2 Al at 2.47 Å and 2 In at 2.79 to 2.83 Å, where P had 2 Al at 2.39 Å and 2 In at 2.54 Å, and lies 0.3 Å off the site.", "At a charge of +3 it can rearrange, but the best such structure that was found misses being stable by 0.77 eV where it comes nearest: it has 2 Al at 2.59 to 2.64 Å, 2 P at 2.68 Å and 1 In at 2.83 Å, where P had 2 Al at 2.39 Å and 2 In at 2.54 Å (of which 1 In is now 4.17 Å away), and lies 1.2 Å off the site.", "The defect's own relaxation in DD-RSH-CAM gained 0.02 eV at +3, 0.08 eV at +2, 0.01 eV at +1, 0.01 eV at 0 and 0.01 eV at −1.", "At a charge of 0 the defect can capture an electron from the conduction-band bottom, which frees 1.61 eV. The atoms then move, by 2.5 amu^½ Å in mass-weighted distance, and give 0.30 eV to phonons, so the emission peaks at 1.30 eV. Of that relaxation, 0.05 eV is the correction for the cell's size, mostly for the ions' polarisation beyond it. The motion and its forces are only those within the cell. By the forces that set off that motion, the phonons' mean energy is 29 meV, and so the Huang–Rhys factor is 10. That makes the band 0.22 eV wide at half its height in the cold, and 0.31 eV at 300 K. The two states' parabolas cross 1.4 eV up, which is the classical barrier to capture without light. Any error in DD-RSH-CAM's gap passes into these energies. Stiff modes rule the phonons' mean energy, so the Huang–Rhys factor is a lower bound. This hybrid's light, as it's calculated here, wasn't checked against measurement."]}, "run_times": ["HSE06 single point, with a search for lower states, in our DFT code, 2 runs (48 atoms): 66 to 119 s each on 8 vCPUs (AMD EPYC, Intel Xeon).", "HSE06 relaxation, with a search for lower states, in our DFT code, 7 runs (48 atoms): 31 to 471 s each on 8 vCPUs (AMD EPYC, Intel Xeon).", "HSE06 band edges of the host in our DFT code (4 atoms): 3 s on 16 vCPUs (AMD EPYC).", "HSE06 relaxation of the host's own cell in our DFT code (4 atoms): 10 s on 8 vCPUs (Intel Xeon).", "HSE06 band edges of the host in our DFT code (4 atoms): 5 s on 8 vCPUs (AMD EPYC).", "DD-RSH-CAM single point, with a search for lower states, in our DFT code, 2 runs (48 atoms): 67 to 85 s each on 8 vCPUs (AMD EPYC, Intel Xeon).", "DD-RSH-CAM relaxation, with a search for lower states, in our DFT code, 7 runs (48 atoms): 56 to 739 s each on 8 vCPUs (AMD EPYC, Intel Xeon).", "DD-RSH-CAM band edges of the host in our DFT code (4 atoms): 5 s on 16 vCPUs (AMD EPYC).", "DD-RSH-CAM relaxation of the host's own cell in our DFT code (4 atoms): 28 s on 8 vCPUs (Intel Xeon).", "DD-RSH-CAM band edges of the host in our DFT code (4 atoms): 12 s on 8 vCPUs (Intel Xeon).", "HSE06 single point of a reference in our DFT code, 2 runs (2 to 4 atoms): 9 to 16 s each on 8 vCPUs (AMD EPYC).", "r²SCAN single point, with a search for lower states, in our DFT code, 4 runs (48 atoms): 22 to 72 s each on 8 vCPUs (AMD EPYC, Intel Xeon).", "r²SCAN single point of a reference in our DFT code, 2 runs (2 to 4 atoms): 3 to 4 s each on 8 vCPUs (AMD EPYC).", "G₀W₀ of the host in our DFT code (4 atoms): 7 s on 16 vCPUs (AMD EPYC).", "G₀W₀ of a doped supercell in our DFT code, 2 runs (48 atoms): 50 to 129 s each on 16 vCPUs (AMD EPYC, Intel Xeon)."]}